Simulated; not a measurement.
{"subject": "Segregation of Ge in place of Cu to the Σ5 (310)[001] symmetric tilt boundary of CuAl2 (θ phase)", "series": ["Guests in place of Cu at the Σ5 (310)[001] symmetric tilt boundary of CuAl2 (θ phase), in which the guest changes", "Ge in place of Cu at the grain boundaries of CuAl2 (θ phase), in which the boundary changes"], "method": "Plane-wave PAW r²SCAN, at a cutoff of 450 eV, with no spin–orbit coupling, zero-point energy or entropy. The periodic cell has 168 sites and one guest for every 0.91 nm² of the boundary, 9.6 Å from its images. Its size is fixed, and its second boundary, whose atoms are held, is 13.4 Å away. The learned potential PET-MAD proposed forms at the boundary from 24 starts. r²SCAN relaxed 3 of those forms, mostly the likeliest to be lowest. The perfect crystal, in a cell of 96 sites, was searched likewise. Throughout, the perfect crystal included, the guest replaces one Cu atom. It may prefer another sort of site, which isn't compared here. A guest beside a vacancy wasn't tried, and a large one may lie lower there. Relaxations ran to 0.015 eV/Å, looser than the program's default, on 4 k-points with a Gaussian smearing of 0.25 eV. Each energy is a single point on 23 k-points, at a smearing of 0.15 eV, with a search for lower electronic states, extrapolated to no smearing. In those the program solves a few k-points and interpolates to the rest, which isn't its default, and the search's trials take a coarser mesh. The other cells' meshes are about as dense. The other methods are such single points on r²SCAN's lowest structures, scaled to their own volume of CuAl2: PBEsol (360 eV, lengths × 1.0011) and RPBE (360 eV, lengths × 1.0199). Neighbours are an element's atoms up to 1.25 times as far as its nearest. A Bader charge is left out where the program warned that the basins are ill-defined. A segregation energy is a form's energy less that of the guest's lowest form in the perfect crystal, so a negative one means that the boundary binds it. Whether the guest would dissolve or precipitate isn't tested.", "known_errors": "In our tests on 6 cases in conducting compounds, twice the area moved the lowest segregation energy by 0.03 eV on average (3% of the mean size, and at most 0.05 eV), and the change in the work of separation by 0.02 eV on average (2% of the mean size, and at most 0.03 eV). Harder searches on other potentials found a form over 0.05 eV lower, in the bulk or at the boundary, in 1 of 20 random cases, and on the faces in 1 of 20. The wider cells were of NiAl, RuAl and TiN, the searches were in those, ZrN and TaN, and neither had a silicide or an antisite.", "lab_check": "Too few measurements could be compared to pass or fail our segregation energies in conducting compounds. Against the only one, a loosely measured free energy in NiAl, r²SCAN bound the guest too strongly, by 438% of the measured size.", "clean_boundary": {"method": "r²SCAN", "crystal": "θ phase", "sigma": 5, "disorientation_deg": 36.87, "energy_J_m2": 0.273, "excess_volume_A": 0.07, "work_of_separation_J_m2": 2.49, "roomiest_hole_radius_A": 1.96, "roomiest_hole_radius_in_the_bulk_A": 1.85, "repeat_in_coincidence_cells": 1, "found_by": "A search of 829 trials on interatomic potentials, ranked by the learned PET-MAD, varied the grains' slide, the boundary's number of atoms and its repeat, at the crystal's composition. r²SCAN relaxed the lowest candidates, and this is the lowest of those that ended soundly, or the simplest that ties with it."}, "in_the_perfect_crystal": [{"form": "in place of Cu", "r²SCAN": {"site_without_the_guest": {"neighbours": "2 Cu at a mean 2.40 Å and 8 Al at a mean 2.56 Å", "Voronoi_volume_A3": 12.1}, "guest_to_neighbours_A": {"Cu": [2.39, 2.39], "Al": [2.68, 2.68, 2.68, 2.68, 2.68, 2.68, 2.68, 2.69]}, "guest_Voronoi_volume_A3": 13.6, "largest_move_of_the_host_A": 0.13, "guest_Bader_charge_e": -1.93}}], "at_the_boundary": [{"form": "in place of Cu, 2.0 Å from the plane", "such_places_per_nm2": 8.78, "r²SCAN": {"site_without_the_guest": {"neighbours": "2 Cu at a mean 2.40 Å and 8 Al at a mean 2.57 Å", "Voronoi_volume_A3": 12.3}, "guest_to_neighbours_A": {"Cu": [2.33, 2.46], "Al": [2.55, 2.65, 2.66, 2.67, 2.68, 2.71, 2.76]}, "guest_Voronoi_volume_A3": 14.4, "largest_move_of_the_host_A": 0.5, "segregation_energy_eV": -0.11}}, {"form": "in place of Cu, on the plane", "such_places_per_nm2": 4.39, "r²SCAN": {"site_without_the_guest": {"neighbours": "2 Cu at a mean 2.40 Å and 8 Al at a mean 2.57 Å", "Voronoi_volume_A3": 12.3}, "guest_to_neighbours_A": {"Cu": [2.39, 2.39], "Al": [2.67, 2.68, 2.7, 2.71, 2.72, 2.74, 2.77, 2.77]}, "guest_Voronoi_volume_A3": 14.1, "largest_move_of_the_host_A": 0.26, "guest_Bader_charge_e": -1.79, "segregation_energy_eV": 0.03}}], "lowest_form": {"segregation_energy_eV": {"r²SCAN": -0.11, "PBEsol": -0.03, "RPBE": -0.04}, "agreement": "In r²SCAN the boundary binds the guest. In PBEsol and RPBE the value is within 0.05 eV of zero. They span 0.08 eV, or 73% of the largest."}, "cohesion": {"method": "The cell is parted at a cut whose work is within 3% of the least that was found for the clean boundary, by 13 Å of vacuum, with a dipole correction, and relaxed. The change in the work of separation is the guest's energy on the faces less that in its lowest form at the boundary (Rice and Wang's measure), so a positive one strengthens it and a negative one embrittles it. This is ideal brittle parting, with no plasticity, and it matters only as far as the guest gathers there. r²SCAN relaxed 3 of the potential's forms on the faces.", "lab_check": "Too few measurements could be compared to pass or fail our changes to cohesion in conducting compounds. r²SCAN had the right sign for 0 of 2 guests that mechanical tests find to strengthen NiAl's boundaries, or for 2 of 2 with the guest left where the cut finds it. No other compound was checked.", "with_the_guest_in_its_lowest_form_on_or_just_under_either_face": {"form": "in place of Cu, 0.2 Å beyond the outermost plane of a face that ends in Al and Cu", "r²SCAN": {"site_without_the_guest": {"neighbours": "2 Cu at a mean 2.40 Å and 5 Al at a mean 2.50 Å"}, "guest_off_that_site_A": 0.45, "guest_to_neighbours_A": {"Cu": [2.38, 2.45], "Al": [2.62, 2.67, 2.81, 2.86, 2.94]}, "largest_move_of_the_host_A": 0.23, "guest_Bader_charge_e": -0.89, "change_in_work_function_eV": -0.13, "segregation_energy_eV": -1.47}, "change_in_work_of_separation_eV_per_guest": {"r²SCAN": -1.36, "PBEsol": -1.26, "RPBE": -1.16}, "at_this_coverage": {"r²SCAN": {"J_m2": -0.24, "percent_of_the_clean_work": -9.6}}, "agreement": "The methods agree on the sign. In r²SCAN, PBEsol and RPBE it lowers the work of separation of the boundary. They span 0.20 eV, or 15% of the largest."}, "with_the_guest_left_where_that_cut_finds_it": "the same form"}, "structure": {"about": "The lowest form at the boundary, relaxed in r²SCAN, in Å, from the guest outwards. The boundary is normal to z.", "cell": [[9.599, 0.0, 0.0], [-2.4, 9.489, 0.0], [0.0, 0.0, 26.702]], "atoms": "Ge 0.00 0.00 0.00; Cu -2.33 -0.02 -0.11; Cu 2.46 -0.08 0.02; Al 1.26 -0.91 2.02; Al -1.22 1.67 -1.66; Al 1.40 2.25 0.28; Al 1.28 0.17 -2.34; Al -1.19 -1.68 -1.72; Al 1.30 -2.36 -0.32; Al -1.16 1.32 2.13; Al -1.20 -1.89 2.43; Cu 0.05 -0.11 3.94; Al -3.46 -0.52 1.94; Cu 0.08 3.58 1.97; Al -1.13 3.94 -0.26; Al -3.55 2.14 0.31; Al 1.24 3.37 -2.16; Al -3.54 -2.27 -0.29; Al -1.15 -0.39 -4.05; Cu 0.05 1.84 -3.80; Al -3.56 0.17 -2.29; Al 3.64 1.55 -1.55; Al -1.14 -4.10 0.49; Al 1.26 -2.28 -3.41; Cu 0.05 -3.90 -1.81; Al 3.65 -1.62 -1.65; Al 3.65 1.26 1.98; Al 1.29 2.08 3.62; Al 1.26 -3.67 2.02; Al 3.78 -1.73 1.99; Cu -2.32 -0.10 3.99; Cu 2.49 -0.12 3.93; Cu -2.33 3.60 1.97; Cu -4.78 -0.08 -0.01; Cu 2.48 3.61 2.00; Cu -2.37 1.85 -3.83; Cu 2.45 1.85 -3.79; Cu -2.35 -3.90 -1.81; Cu 2.47 -3.91 -1.83; Al 1.26 -2.33 4.34; Al -3.57 3.37 -2.14; Al 3.69 3.95 -0.27; Al -3.55 -2.27 -3.42; Al -3.50 -3.65 1.99; Al 3.66 -0.41 -4.04; Al -1.16 4.08 -3.51; Al -3.56 2.10 3.64; Al 1.26 0.26 -5.40; Al 3.69 -4.14 0.47; Al -1.14 -3.62 -4.09; Al -1.13 -4.31 3.59; Al -1.13 1.51 5.51; Al -1.11 3.89 4.25; Al -1.14 -1.69 5.61; Cu 0.07 -1.99 -5.64; Al -3.54 -2.31 4.27; Cu -4.76 -0.12 3.94; Cu -4.73 3.59 1.98; Al 1.27 0.13 6.18; Cu -4.76 1.84 -3.78; Cu -2.33 -1.99 -5.65; Al -3.55 0.25 -5.39; Cu 2.47 -1.99 -5.65; Cu 4.85 -3.89 -1.81; Al -1.14 2.12 -6.03; Al 3.65 4.08 -3.50; Al 1.26 3.48 -5.35; Al 3.68 -4.16 3.51; Al 3.66 -3.62 -4.09; Al 3.67 1.50 5.50; Al 3.65 3.89 4.25; Al 3.67 -1.66 5.60; Al 1.27 3.32 6.06; Cu 0.07 -3.96 5.81; Al -3.55 0.14 6.20; Al -1.12 -0.33 -7.17; Al -3.55 3.48 -5.35; Al 3.66 2.11 -6.02; Al 1.27 -4.23 -5.93; Cu -2.34 -3.94 5.81; Cu 2.48 -3.94 5.79; Cu 4.86 -2.00 -5.65; Al -3.53 3.31 6.08; Al 1.28 -2.30 7.37; Cu 0.07 1.79 7.71; Al 1.28 1.48 -7.77; Al 3.68 -0.33 -7.17; Al -1.12 -0.45 7.98; Al -3.53 -4.23 -5.92; Al 1.27 -1.71 -7.86; Al -1.13 -3.52 -7.30; Cu -2.33 1.79 7.72; Cu 2.47 1.79 7.71; Cu 0.08 3.74 -7.60; Al -3.53 -2.30 7.37; Cu 4.86 -3.93 5.78; Al -1.13 4.02 7.46; Al -3.52 1.48 -7.77; Al -3.53 -1.71 -7.87; Cu -2.33 3.74 -7.60; Al 3.68 -0.44 7.98; Cu 2.47 3.74 -7.60; Al 3.68 -3.51 -7.31; Al -1.13 -3.66 8.06; Cu -4.73 1.80 7.72; Al 3.66 4.02 7.46; Cu 0.11 -0.09 -9.40; Al 1.27 0.22 9.33; Al -1.12 2.12 -9.11; Al 3.68 -3.66 8.04; Cu -2.34 -0.09 -9.40; Cu -4.72 3.74 -7.60; Cu 2.46 -0.09 -9.40; Cu 0.08 -2.02 9.59; Al 1.28 3.43 9.27; Al -3.53 0.22 9.33; Al 3.68 2.12 -9.11; Al -1.12 -2.28 -9.74; Cu -2.32 -2.02 9.60; Al 1.28 -4.09 -9.14; Cu 2.48 -2.02 9.60; Al -1.12 2.09 9.95; Al -3.52 3.42 9.28; Cu -4.69 -0.09 -9.40; Al -3.52 -4.10 -9.14; Al 3.68 -2.28 -9.74; Al 1.28 3.97 -9.87; Al 3.67 2.09 9.95; Al 1.28 -4.25 9.87; Cu 4.88 -2.02 9.60; Al -1.11 -0.35 11.11; Al -3.52 3.97 -9.87; Al -3.52 -4.25 9.86; Al -1.12 0.40 -11.38; Al 1.28 -1.44 -11.38; Al 1.28 1.55 -11.38; Al 3.68 -0.35 11.11; Al -1.12 -3.54 11.25; Al 1.28 1.46 11.70; Al -1.12 3.47 -11.38; Al 3.68 0.40 -11.38; Cu 0.09 -3.78 -11.38; Al -3.52 -1.44 -11.38; Al 1.28 -1.72 11.81; Al -3.52 1.55 -11.38; Cu 0.09 3.72 11.53; Cu -2.32 -3.78 -11.38; Cu 2.48 -3.78 -11.38; Al -3.51 1.46 11.70; Cu -2.32 3.72 11.54; Al 3.68 -3.54 11.25; Cu 2.48 3.72 11.54; Al -3.52 -1.72 11.81; Al 3.68 3.47 -11.38; Cu 4.89 -3.78 -11.38; Cu -4.71 3.72 11.54; Al -1.11 2.11 13.05; Al -1.12 -2.28 -13.02; Cu 0.11 -0.09 13.33; Cu -2.34 -0.09 13.33; Al 1.28 3.97 -12.90; Cu 2.46 -0.09 13.33; Al 3.68 2.11 13.05; Al 3.68 -2.28 -13.02; Al 1.29 -4.11 13.08; Al -3.52 3.97 -12.90; Cu -4.69 -0.09 13.33; Al -3.51 -4.11 13.08"}, "run_times": ["relaxations with the learned potential PET-MAD, which propose the guest's sites, 3 runs (96 to 168 atoms): 82 to 160 s each on 16 vCPUs (AMD EPYC, Intel Xeon).", "r²SCAN relaxation, 13 runs (96 to 168 atoms): 84 to 443 s each on 8 vCPUs (AMD EPYC, AMD EPYC 9755, Intel Xeon).", "r²SCAN single point, with a search for lower electronic states, in the DFT code, 2 runs (96 atoms): 295 to 375 s each on 8 vCPUs (AMD EPYC).", "PBEsol stresses of the perfect crystal, for its lattice, in the DFT code (6 atoms): 51 s on 16 vCPUs (AMD EPYC).", "PBEsol single point, with a search for lower electronic states, in the DFT code, 2 runs (96 atoms): 158 to 163 s each on 8 vCPUs (AMD EPYC).", "RPBE stresses of the perfect crystal, for its lattice, in the DFT code (6 atoms): 49 s on 16 vCPUs (AMD EPYC).", "RPBE single point, with a search for lower electronic states, in the DFT code, 2 runs (96 atoms): 138 to 165 s each on 8 vCPUs (AMD EPYC, AMD EPYC 9755).", "r²SCAN single point, with a search for lower electronic states, in the DFT code, 6 runs (168 atoms): 719 to 929 s each on 16 vCPUs (AMD EPYC, AMD EPYC 9755, Intel Xeon).", "PBEsol single point, with a search for lower electronic states, in the DFT code, 4 runs (168 atoms): 178 to 584 s each on 16 vCPUs (AMD EPYC, AMD EPYC 9R45, Intel Xeon).", "RPBE single point, with a search for lower electronic states, in the DFT code, 4 runs (168 atoms): 336 to 652 s each on 16 vCPUs (AMD EPYC, Intel Xeon, Intel Xeon 6975P-C)."]}